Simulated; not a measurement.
{"formula": "Ba2Zn(BO3)2", "space_group": "R-3m", "property": "elastic stiffness", "method": {"name": "r²SCAN, from the stresses under strains of about 1% with the atoms relaxed, at 0 K", "program": "dft", "known_error": "In our tests of r²SCAN on semiconductors and insulators without moments, the bulk modulus was typically 6% from the measured one (167 crystals), and the shear modulus 4%, mostly too high (57)."}, "notes": ["The constants are the independent ones, in Voigt's notation, with x along a and y in the plane of a and b.", "The remaining notes are on the crystal's structure and ground state.", "The gap in r²SCAN is typically 20 to 30% too narrow, by our tests."], "caution": "The crystal's structure or ground state is in some doubt; see the notes after the results.", "structure": {"cell": {"a": 5.361, "c": 16.569}, "sites": [["Ba", "6c", 0, 0, 0.2239], ["Zn", "3a", 0, 0, 0], ["B", "6c", 0, 0, 0.4107], ["O", "18h", 0.1493, 0.8507, 0.5893]], "relaxed_in": "r²SCAN", "starting_structure": "a calculated one from the Open Quantum Materials Database"}, "values": {"bulk_modulus_GPa": null, "shear_modulus_GPa": null, "young_modulus_GPa": null, "poisson_ratio": null, "elastically_stable": false, "elastic_constants_GPa": {"C11": 207, "C12": 148, "C13": 51.8, "C33": 112, "C44": -0.9, "C14": 36.1}, "density_g_per_cm3": 5.53}, "ground_state": {"method": "r²SCAN", "program": "dft", "energy_above_hull_meV_per_atom": 22, "magnetic_order": "none"}, "notes_on_the_results": {"notes": ["The crystal is mechanically unstable, and has no moduli: a strain in the proportions ε₁ = −0.3, ε₂ = 0.3, ε₄ = 1 lowers its energy.", "The remaining notes are on the crystal's structure and ground state.", "The crystal lies 22 meV per atom above another structure of this formula, in space group Pca2_1."]}, "run_times": {"this_property": ["r²SCAN relaxation in a fixed cell for the elastic constants, 4 runs (11 atoms, 196 k-points): from 10 s to 12 s (both of those: 6 steps) on 16 vCPUs (AMD EPYC), summing to 45 s.", "r²SCAN relaxation in a fixed cell for the elastic constants (11 atoms, 196 k-points, 2 steps): 10 s on 4 vCPUs (AMD EPYC).", "Together these used 13 vCPU-minutes."]}}